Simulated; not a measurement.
{"film": "amorphous Ga₂O₃", "defect": "an oxygen vacancy", "method": "Plane-wave PAW DFT in VASP 6.6.1, with the potentials In_d, Ga_d_GW, Zn, O and H, at 450 eV, in a periodic amorphous cell of about 72 metal atoms, made self-consistent at the one k-point (¼, ¼, ¼). Each run begins with a rough one in PBEsol, which in a charged cell gives a BRMIX warning, as it starts from neutral atoms. Every run is a single point at a structure that r²SCAN relaxed in our DFT code, in a cell that a learned potential had quenched. A defect's structure is a minimum from a search about one site. It needn't be the lowest there, nor its charge the stable one. The cell has one defect for about 100 O, and a uniform background cancels any charge. Its O are matched to the perfect film's by the least movement, which also names any vacant site, and a distance from the defect is from the nearest of that site and its H. r²SCAN and LAK are meta-GGAs, and HSE06 is a screened hybrid. A quadrupole coupling, as NMR sees it, is C_Q = eQV_zz/h, where V_zz is the largest principal value in size of the electric field gradient at the nucleus, with the atoms at rest and no spin. η is that tensor's asymmetry, from 0 to 1, and near 1 the sign of C_Q means little. Q is 2.85783 for ²H, −25.58 for ¹⁷O, 772 for ¹¹⁵In, 107 for ⁷¹Ga and 122 for ⁶⁷Zn, in mb (Pyykkö, Mol. Phys. 116, 1328, 2018), the last good to 8%. The cores are frozen, so their polarisation is left out. The atoms described are any H, any hydroxyl's O, the nearest metal to any H on metal and, where electrons are trapped, the nearby metal or pair of metals whose spheres gain most s electrons in r²SCAN. Beside an H, those must also match the metals that hold the electrons in our DFT code. If that leaves no O or no metal, the most changed one is added, which is that within 4 Å whose 1s level the defect moves most, up or down. In, Ga and Zn count as bonded to O within 2.65, 2.35 and 2.5 Å, and to H within 2.45, 2.2 and 2.25, and H to O within 1.3.", "film's_making": "The film is modelled by 8 cubic, periodic and stoichiometric cells of 180 atoms, with no surface and no hydrogen of their own. A learned potential cooled each from a melt, at 10 K/ps from 1,900 to 700 K, at no pressure. r²SCAN relaxed the cells to zero pressure, though a cube keeps a shear stress of about 1 GPa, and aged them: it put a vacancy (neutral, and +2) or a proton at each O, or a hydride beside each metal atom, relaxed, undid that and relaxed again, and kept any form that was over 0.04 eV lower with no O–O or metal–metal bond. A wider search can still find lower ones. A sputtered or ALD film isn't made so, and its structure may differ.", "known_errors": "Against PySCF's r²SCAN with all electrons in 11 small molecules, the gradients at In, Ga and Zn were on average 10 to 12% too small with the usual potentials, and 2 to 4% with semicore ones, which free the next s and p shells. With either they were about 4% too small at O, and 3% too large at H. In four cells of amorphous InGaZnO₄, semicore potentials raised In's by 10%, Ga's by 9% and Zn's by 4%. No value here is corrected for that. In five defects' cells with the usual potentials, a cutoff of 600 eV or four k-points moved an element's in r²SCAN by under 1% on average. No larger cell was tried, and no second code has repeated a film.", "lab_check": "Against seven measured couplings of Zn, Ga and O in crystalline oxides and hydroxides, r²SCAN's median miss was 20%, which misses our bar of 15%, LAK's 20% and HSE06's 18%. r²SCAN's were 20 to 26% too small at three Ga, 43% at the one Zn, and up to 17% too large at three O. With semicore potentials, which we tried afterwards, its median miss was 18%. We found none at In or H, or in a film.", "series": "Quadrupole couplings: oxygen vacancies in amorphous Ga₂O₃", "cell": {"name": "cell 2, site 103", "atoms_with_no_defect": "Ga72 O108", "side_Å": 12.88, "film's_density_g/cm³": 5.26}, "charge": "0", "metals_about_the_vacant_site_in_the_perfect_film": "Ga3", "atoms_within_4_Å_of_the_defect_or_described_below,_by_their_numbers_in_this_cell,_xyz_in_Å": "the vacant site: 0.00 0.00 0.00; Ga 44: -1.51 -0.16 -0.28; Ga 64: 0.88 -1.34 -0.14; O 78: 1.80 -0.22 1.19; Ga 1: 1.49 1.50 0.75; O 139: 1.72 -0.19 -1.87; O 177: 0.11 2.75 0.56; O 165: -2.37 1.63 -0.23; O 75: -2.41 -1.13 1.18; O 172: 0.33 -2.65 1.25; O 88: -1.01 0.90 2.79; O 80: -2.58 -0.56 -1.78; O 175: -0.85 1.47 -2.74; O 169: 0.64 -2.71 -1.73; O 101: 2.70 -2.08 -0.44; Ga 6: -1.50 -2.78 1.36; O 160: 2.78 1.98 -0.45; Ga 25: -1.08 2.63 2.03; Ga 62: 1.05 -0.31 -3.57; Ga 32: -2.05 2.58 -1.81; Ga 53: 3.37 0.58 -1.57; O 173: 2.21 1.92 2.43; Ga 23: -2.56 -0.25 2.86", "nuclei": [{"nucleus": "¹⁷O of atom 177", "is": "the most changed O within 4 Å", "neighbours_(and_how_many_O_each_metal_has)": "Ga at 1.87 Å (4 O), Ga at 1.90 Å (4 O), Ga at 1.92 Å (4 O)", "from_the_defect_Å": 2.81, "in_the_perfect_film": "Ga at 1.88 Å (4 O), Ga at 1.88 Å (4 O), Ga at 1.96 Å (5 O)", "moved_from_there_Å": 0.08, "in_the_perfect_film_in_r²SCAN": {"C_Q_MHz": 5.58, "η": 0.53}, "C_Q_MHz": {"r²SCAN": 5.77, "LAK": 5.51, "HSE06": 5.9}, "η": {"r²SCAN": 0.61, "LAK": 0.62, "HSE06": 0.61}}, {"nucleus": "⁷¹Ga of atom 44", "is": "a metal with a share of the trapped electrons", "neighbours": "O at 1.88, 1.97 and 1.99 Å; nearest metal Ga at 2.67 Å", "from_the_defect_Å": 1.55, "in_the_perfect_film": "O at 1.82, 1.83, 1.86 and 1.87 Å; nearest metal Ga at 3.15 Å", "moved_from_there_Å": 0.36, "s_electrons_gained_in_r²SCAN": 0.14, "in_the_perfect_film_in_r²SCAN": {"C_Q_MHz": -13.5, "η": 0.52}, "C_Q_MHz": {"r²SCAN": -26.7, "LAK": -28.3, "HSE06": -27.6}, "η": {"r²SCAN": 0.37, "LAK": 0.35, "HSE06": 0.36}}, {"nucleus": "⁷¹Ga of atom 64", "is": "a metal with a share of the trapped electrons", "neighbours": "O at 1.97, 1.99, 1.99, 2.11 and 2.24 Å; nearest metal Ga at 2.67 Å", "from_the_defect_Å": 1.61, "in_the_perfect_film": "O at 1.93, 1.93, 1.98, 1.99, 2.00 and 2.24 Å; nearest metal Ga at 2.83 Å", "moved_from_there_Å": 0.35, "s_electrons_gained_in_r²SCAN": 0.05, "in_the_perfect_film_in_r²SCAN": {"C_Q_MHz": -10.2, "η": 0.7}, "C_Q_MHz": {"r²SCAN": -11.4, "LAK": -13.0, "HSE06": -11.9}, "η": {"r²SCAN": 0.93, "LAK": 0.82, "HSE06": 0.9}}], "other_atoms_within_4_Å": {"columns": "the atom (and its neighbours), its distance from the defect in Å, C_Q in MHz in the perfect film in r²SCAN, the same here in r²SCAN, LAK and HSE06, and η here in r²SCAN", "rows": ["O 78 (Ga3, was Ga4) 2.17 2.65 5.37 5.05 5.51 0.53", "Ga 1 (4 O, was 5 O) 2.25 -7.6 19.5 19.7 -20.4 0.98", "O 139 (Ga3, was Ga4) 2.54 4.39 4.90 4.63 4.98 0.76", "O 165 (Ga3) 2.88 5.76 5.96 5.68 6.11 0.20", "O 75 (Ga3) 2.91 5.84 5.30 5.02 5.47 0.48", "O 172 (Ga3) 2.95 6.09 5.87 5.55 6.00 0.26", "O 88 (Ga3) 3.10 5.79 5.63 5.37 5.72 0.48", "O 80 (Ga3) 3.18 5.22 5.30 4.92 5.52 0.11", "O 175 (Ga3) 3.23 5.01 4.93 4.66 5.07 0.17", "O 169 (Ga3) 3.27 4.77 4.76 4.50 4.85 0.53", "O 101 (Ga3, was Ga4) 3.44 -2.16 4.11 3.97 4.21 0.91", "Ga 6 (5 O) 3.44 10.3 14.7 15.1 15.3 0.69", "O 160 (Ga3) 3.44 5.79 5.84 5.37 6.07 0.19", "Ga 25 (4 O) 3.49 -8.7 13.1 13.3 13.5 0.93", "Ga 62 (4 O) 3.74 26.8 25.6 25.6 26.3 0.14", "Ga 32 (4 O) 3.76 8.1 9.5 9.7 9.8 0.73", "Ga 53 (4 O) 3.77 11.2 15.7 16.1 16.5 0.26", "O 173 (Ga3) 3.80 5.34 5.26 4.87 5.46 0.84", "Ga 23 (5 O) 3.85 11.9 -11.9 -11.9 -12.3 0.83"]}, "run_times": ["r²SCAN ground state, with core levels and field gradients, in VASP, 2 runs (179 to 180 atoms): 594 to 929 s each on 16 vCPUs (AMD EPYC).", "LAK ground state, with core levels and field gradients, in VASP (179 atoms): 704 s on 16 vCPUs (Intel Xeon).", "HSE06 ground state, with core levels and field gradients, in VASP (179 atoms): 3,660 s on 16 vCPUs (AMD EPYC)."]}